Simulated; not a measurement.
{"formula": "Ni5GeP", "space_group": "P4/mmm", "property": "optical response and colour of a metal", "method": {"name": "r²SCAN", "program": "dft", "known_error": "In our tests on 21 metals, its reflectance near 633 nm missed the measured one by 4 percentage points in the median, but by 19 to 28 in copper, TiN and AuAl₂, and in an earlier test by 38 in VN."}, "notes": ["The spectrum is that of independent particles, without local fields or spin–orbit coupling. The free electrons' damping isn't calculated, but taken as 0.1 eV. The transitions between bands are smeared by 0.1 eV, and their lifetimes, which would smooth peaks and dips, are left out.", "A reflectance is a flat surface's at normal incidence, and the colour is that of its mirror reflection in daylight. They and ε are means over polarisations. The film is free-standing and has that mean ε, and the sunlight is AM1.5G. The sphere is far smaller than the wavelength, and a value for a range is a mean over photon energy.", "The lowest plasmon is taken as the first energy at which ε₁ rises through zero with an ε₂ under 2, or under 5 if that zero is sharp. The strongest peak of energy loss can lie far higher. Over 8 eV ε₁ often grazes zero, so the plasmon can be many eV wide, and another zero could have counted. Its energy hasn't been tested against measurement."], "structure": {"cell": {"a": 3.587, "c": 6.126}, "sites": [["Ni", "1a", 0, 0, 0], ["Ni", "4i", 0, 0.5, 0.2864], ["Ge", "1c", 0.5, 0.5, 0], ["P", "1b", 0, 0, 0.5]], "relaxed_in": "r²SCAN", "starting_structure": "a calculated one from the Alexandria database"}, "values": {"unscreened_plasma_energy_of_free_electrons_eV": 3.72, "least_unscreened_plasma_energy_over_polarisations_eV": 3.63, "polarisation_of_plasmon_and_onset": "none, as they are those of the mean ε", "lowest_plasmon_eV": 20.57, "interband_onset_eV": null, "reflectance_percent": {"450 nm": 53, "550 nm": 58, "633 nm": 60, "650 nm": 61}, "permittivity_at_633_nm": {"ε1": -6.3, "ε2": 19}, "interband_ε2": {"0.5 eV": 46, "0.75 eV": 39, "1 eV": 54, "1.25 eV": 46, "1.5 eV": 36, "2 eV": 18, "3 eV": 8.3, "5 eV": 7.5}, "plasmonic_quality_−ε1/ε2_at_633_nm": 0.33, "colour_CIELAB": {"L*": 81, "a*": -1, "b*": 5, "C*": 5}, "sunlight_absorbed_by_an_opaque_piece_percent": 39, "daylight_through_a_10_nm_film_percent": 25, "width_of_hyperbolic_range_eV": 0.0, "absorption_of_a_small_sphere_in_water_um2_per_um3": {"400 to 700 nm": 20, "700 to 1350 nm": 3.8}, "mean_interband_ε2_from_800_to_2500_nm": 45}, "ground_state": {"method": "r²SCAN", "program": "dft", "energy_above_hull_meV_per_atom": 0, "magnetic_order": "none"}, "notes_on_the_results": {"notes": ["The free electrons' plasma energy is 3.72 eV (3.6 across c and 3.9 along c). The mean ε₁ first rises through zero at 0.60 eV, but with an ε₂ of 44 that is too damped to count as a plasmon. The lowest zero that is sharp, or has little loss, is the plasmon at 20.57 eV.", "Up to 8 eV, the mean ε₂ of the transitions between bands has a local peak of 57 at 1.0 eV. It is already over 1 at 0.3 eV, the lowest energy that is looked at, so no onset is given. A clear window, in which it stays under 1 just above the plasmon, is looked for only where the plasmon lies under 5 eV.", "At 633 nm, depending on the polarisation, it reflects 63% across c and 55% along c, a contrast of 8 points.", "Between 0.5 and 5 eV, a small sphere of it in water absorbs with its most prominent peak at 3.00 eV, where its cross-section for each volume is 36 μm² per μm³ and ε is −1.1 + 7.9i for the polarisation that absorbs most. By 5 eV that cross-section has risen further, to 50. The sphere's plasmon needs ε₁ near −3.5 and a small ε₂.", "From 3.10 eV to 3.76 eV, ε₁ is negative for one polarisation and positive for another, and that is the widest of several such stretches. But to count as hyperbolic it has to be larger in size than ε₂ in both, and no such range is 0.05 eV wide. Within that stretch it comes nearest at 3.48 eV, where ε is 1.5 + 9.3i across c and −2.3 + 10i along c."]}, "run_times": {"this_property": ["r²SCAN single point with independent-particle optics (7 atoms, 720 k-points, 52 empty bands): 27 min on 4 vCPUs (AMD EPYC)."]}}